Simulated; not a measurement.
{"material": "amorphous SiO₂/largely crystalline HfO₂ with an oxide layer of 50% Ta and 50% W, at 3.6×10¹⁴ cations/cm²", "family": "thinner and thicker dipole layers between amorphous silica and largely crystalline hafnia", "design": {"dopant": "W", "codopant": "Ta", "share": 50, "cations": 4}, "added_cations_1e14_per_cm2": {"Ta": 1.81, "W": 1.81}, "method": "Learned potentials made this structure. NEP89 quenched the two films, and PET-MAD relaxed them, and then, with every mass set to 25 u, melted the middle of the stack at 5000 K, held it at 3200 K for 4.5 ps, cooled it to 1400 K in 9 ps and then to 100 K, and relaxed it. r²SCAN at 500 eV (PAW, Γ point, dipole correction) then relaxed it for up to 12 steps, towards 0.12 eV/Å. Atoms tagged 0 stayed where the potentials put them, and those tagged 2 moved as one body. The undoped stacks' and crystalline oxides' values were calculated beforehand in the DFT code, with the same PAW files. A threshold shift is the vacuum step of a blank, which is the same stack with a layer of HfO₂, less this stack's. The blank's layer has as many cations as this one. What HSE06 adds to the blank is taken from a blank with eight. No cell was tested for whether bonds still join the silica to the hafnia.", "check_against_measurements": "At this dose the method failed its check. With La, Al and Y, mean shifts from the blank were 0.165 V off, where predicting no shift gives 0.166, though the three came out in the measured order. From the stack with no layer, which wasn't the check's zero, they were 0.05 V off. The measured values were interpolated or scaled from other doses, and the other elements and quantities are unchecked at this one. Measured with Ta alone, in other stacks: about +0.1 V from a cap of unknown dose (Sato et al., VLSI Symposium 2008). No measured shift was compared for W.", "limits": "There is no silicon channel, gate metal or fixed charge, and the layer was put at the interface by hand. The potentials have no explicit long-range electrostatics. PET-MAD's energies favour large dipoles more than r²SCAN's do, so it probably exaggerates differences between layers. The slab's free faces can set its gap. The melt's height is fixed by an assumed volume for each oxide, which the added thickness mostly repeats.", "note": "This is one small glass. Its step scatters from glass to glass by 0.6 to 1.2 V, depending on the layer, so only the mean of many is a prediction. A state's shares are as the DFT code divides it among the atoms, and another division would give other shares.", "zero_of_the_shifts": "The blank only adds HfO₂ to HfO₂, which should shift nothing, yet its vacuum step lies 0.21 ± 0.05 V from that of the stack with no layer, for an unknown cause. So the zero of these shifts is unsure by about that much, and those from the blank were mostly more negative than the measured ones. This layer's mean shift is negative from the blank and positive from the stack with no layer, so the calculation doesn't show which way it moves a threshold.", "threshold_shift_of_all_cells_V": {"mean": -0.165, "standard_error": 0.078, "cells": 126, "mean_from_the_stack_with_no_layer": 0.047}, "r2SCAN": {"vacuum_step_hafnia_less_silica_eV": -1.234, "slab_gap_eV": 2.468, "highest_filled_state_shares": {"O": 0.95, "Si": 0.0, "Hf": 0.05, "W": 0.0, "Ta": 0.0}, "lowest_empty_state_shares": {"O": 0.35, "Si": 0.0, "Hf": 0.05, "W": 0.6, "Ta": 0.0}, "threshold_shift_V": -0.308, "largest_force_left_eV_per_angstrom": 0.099, "dopants": {"Ta": {"effective_coordination_number": 5.32, "oxygen_bond_angstrom": 1.944, "share_of_its_oxygens_on_Si": 0.6, "share_of_its_oxygens_on_Hf": 0.3}, "W": {"effective_coordination_number": 5.34, "oxygen_bond_angstrom": 1.897, "share_of_its_oxygens_on_Si": 0.09, "share_of_its_oxygens_on_Hf": 0.91}}, "Si_O_Si_bridges": 44, "oxygens_on_one_Si": 8, "O_O_bonds": 0}, "structure_from_the_learned_potentials": {"cell_angstrom": [10.5, 10.5, 29.0], "elements": "O Si Si Si O O O Si O O O O O O O Si O O Si Si O O Si O O Si O O Si O Si O Si O Si O O O Si O O O O O Si Si O O O Si O O O O Si O O Si O O O O O Si O Si O Si Si Si O O O O O Hf O Hf O O Hf Hf Hf Hf Hf O O O Hf O O O O Hf O Hf O O O O O O O O O O O O O Hf O Hf Hf O Hf Hf O O O O Hf Hf O O O Hf O O Hf O Hf Hf Hf O O O Hf O O O O Hf O O W O O Ta O Ta O O W O O O O O O", "tags": "111010100110101011000100100011101000011111101111011010101000010100111010111121111111212121222221221212221222122122211111211122211122221122122121111111111111111", "positions_angstrom": [[0.895, 8.047, 13.279], [6.7, 9.523, 10.758], [1.402, 6.695, 14.021], [6.634, 8.382, 7.743], [5.382, 2.759, 11.128], [3.826, 2.789, 9.058], [8.002, 10.448, 11.074], [9.465, 2.589, 8.511], [0.504, 2.255, 8.047], [6.883, 6.179, 13.9], [10.005, 8.123, 11.007], [0.215, 10.23, 8.005], [4.723, 7.375, 13.322], [9.564, 5.928, 6.324], [5.392, 10.476, 10.984], [0.152, 10.073, 6.369], [0.881, 3.368, 11.653], [7.639, 3.876, 11.499], [8.408, 1.641, 6.074], [4.251, 2.934, 7.519], [5.741, 6.997, 7.745], [5.115, 7.503, 16.023], [5.97, 5.375, 7.666], [7.142, 5.053, 6.602], [6.686, 8.314, 11.86], [5.689, 0.572, 6.336], [8.088, 7.968, 7.2], [10.138, 7.206, 8.634], [0.266, 2.021, 11.051], [9.052, 6.965, 13.046], [7.15, 5.108, 10.549], [8.391, 1.663, 7.709], [3.835, 3.062, 10.626], [6.766, 9.087, 9.186], [2.854, 0.858, 6.382], [1.548, 0.157, 5.71], [4.211, 0.313, 5.666], [1.232, 1.032, 10.204], [9.924, 6.735, 10.146], [6.568, 3.3, 14.068], [5.217, 1.19, 13.318], [9.191, 9.56, 13.203], [3.071, 4.453, 10.939], [4.683, 4.481, 7.219], [9.925, 8.241, 12.622], [4.242, 6.877, 14.797], [6.026, 5.906, 11.408], [9.478, 2.387, 10.107], [3.076, 2.492, 6.457], [7.825, 3.289, 12.992], [0.651, 5.748, 10.581], [6.43, 4.784, 9.102], [8.465, 6.034, 10.284], [9.149, 4.119, 8.115], [6.146, 6.965, 12.629], [2.651, 0.53, 7.992], [1.806, 5.552, 12.941], [9.586, 7.378, 7.101], [9.504, 0.503, 5.676], [8.792, 3.213, 5.676], [6.974, 1.133, 5.486], [3.322, 1.729, 11.48], [6.045, 9.573, 6.831], [4.888, 1.299, 11.766], [5.433, 1.809, 7.373], [8.686, 4.574, 6.621], [10.252, 1.099, 12.237], [8.812, 0.409, 12.399], [1.585, 4.816, 11.523], [1.196, 0.878, 8.626], [7.96, 1.634, 13.072], [10.424, 8.464, 6.204], [8.128, 9.7, 17.5], [10.34, 7.93, 17.907], [1.358, 2.651, 19.879], [8.674, 6.749, 17.953], [10.136, 1.296, 21.699], [4.778, 6.643, 18.209], [8.335, 7.356, 15.942], [4.731, 2.71, 19.71], [4.751, 1.237, 17.971], [10.056, 4.08, 19.343], [10.084, 9.314, 19.377], [6.715, 9.296, 19.32], [6.636, 5.075, 23.088], [1.379, 5.187, 19.744], [4.888, 9.027, 23.452], [1.373, 0.108, 19.869], [4.888, 7.659, 21.982], [2.815, 0.177, 17.892], [3.132, 3.825, 21.502], [6.636, 6.543, 21.693], [10.14, 3.824, 21.505], [10.136, 5.074, 23.09], [3.134, 1.295, 21.696], [8.516, 1.268, 17.959], [4.884, 3.778, 23.452], [1.389, 9.024, 23.454], [4.9, 7.986, 19.831], [10.135, 6.543, 21.697], [4.842, 0.068, 19.68], [1.388, 3.777, 23.464], [1.386, 0.966, 23.514], [8.386, 0.97, 23.513], [4.785, 0.646, 15.866], [8.383, 6.222, 23.511], [6.643, 3.822, 21.504], [4.887, 0.968, 23.506], [4.877, 5.245, 19.719], [4.887, 2.409, 21.981], [6.644, 9.072, 21.498], [3.157, 4.082, 19.379], [1.386, 7.658, 21.979], [1.385, 6.22, 23.511], [8.387, 7.661, 21.98], [1.447, 6.627, 18.316], [8.418, 0.083, 19.684], [1.388, 8.004, 19.879], [10.33, 2.547, 17.945], [8.471, 2.743, 19.784], [10.136, 10.321, 23.085], [3.223, 9.303, 19.439], [10.288, 5.435, 17.801], [8.998, 4.185, 13.648], [3.138, 6.544, 21.697], [6.639, 10.324, 23.084], [10.138, 9.073, 21.498], [5.906, 4.917, 17.524], [6.559, 3.863, 19.346], [8.505, 7.941, 19.772], [1.386, 2.411, 21.988], [8.388, 2.413, 21.986], [3.136, 10.32, 23.083], [8.392, 3.778, 23.463], [0.043, 0.212, 17.786], [8.205, 5.16, 19.194], [3.135, 5.073, 23.088], [6.64, 1.295, 21.694], [5.382, 2.824, 16.144], [4.888, 6.22, 23.514], [8.39, 9.027, 23.455], [6.827, 8.781, 16.226], [3.136, 9.072, 21.497], [2.811, 2.543, 17.896], [1.394, 1.346, 18.472], [5.683, 9.844, 17.613], [0.212, 6.095, 14.961], [6.052, 4.478, 15.657], [3.116, 7.892, 18.002], [8.838, 5.882, 14.607], [7.683, 1.524, 16.01], [7.934, 4.834, 15.985], [6.167, 1.284, 14.951], [6.782, 10.025, 14.68], [3.088, 5.416, 17.827], [2.652, 7.119, 14.95], [4.486, 5.275, 14.967], [6.645, 2.06, 18.28], [6.702, 7.515, 18.066]]}, "structure_after_r2SCAN": {"cell_angstrom": [10.5, 10.5, 29.0], "elements": "O Si Si Si O O O Si O O O O O O O Si O O Si Si O O Si O O Si O O Si O Si O Si O Si O O O Si O O O O O Si Si O O O Si O O O O Si O O Si O O O O O Si O Si O Si Si Si O O O O O Hf O Hf O O Hf Hf Hf Hf Hf O O O Hf O O O O Hf O Hf O O O O O O O O O O O O O Hf O Hf Hf O Hf Hf O O O O Hf Hf O O O Hf O O Hf O Hf Hf Hf O O O Hf O O O O Hf O O W O O Ta O Ta O O W O O O O O O", "tags": "111010100110101011000100100011101000011111101111011010101000010100111010111121111111212121222221221212221222122122211111211122211122221122122121111111111111111", "positions_angstrom": [[0.739, 8.034, 13.272], [6.628, 9.544, 10.744], [1.194, 6.681, 14.038], [6.634, 8.382, 7.743], [5.295, 2.796, 11.169], [3.826, 2.789, 9.058], [7.925, 10.463, 11.084], [9.465, 2.589, 8.511], [0.504, 2.255, 8.047], [6.705, 6.216, 13.884], [9.883, 8.123, 11.019], [0.215, 10.23, 8.005], [4.534, 7.347, 13.258], [9.564, 5.928, 6.324], [5.326, 10.516, 10.917], [0.152, 10.073, 6.369], [0.796, 3.343, 11.653], [7.557, 3.893, 11.533], [8.408, 1.641, 6.074], [4.251, 2.934, 7.519], [5.741, 6.997, 7.745], [4.87, 7.42, 15.981], [5.97, 5.375, 7.666], [7.142, 5.053, 6.602], [6.54, 8.352, 11.864], [5.689, 0.572, 6.336], [8.088, 7.968, 7.2], [10.138, 7.206, 8.634], [0.201, 1.989, 11.051], [8.879, 6.982, 13.068], [7.105, 5.12, 10.558], [8.391, 1.663, 7.709], [3.762, 3.082, 10.625], [6.766, 9.087, 9.186], [2.854, 0.858, 6.382], [1.548, 0.157, 5.71], [4.211, 0.313, 5.666], [1.172, 1.003, 10.207], [9.87, 6.743, 10.144], [6.404, 3.293, 14.071], [5.074, 1.168, 13.29], [9.055, 9.572, 13.219], [2.973, 4.456, 10.962], [4.683, 4.481, 7.219], [9.767, 8.241, 12.631], [4.031, 6.822, 14.719], [5.953, 5.931, 11.368], [9.429, 2.37, 10.1], [3.076, 2.492, 6.457], [7.694, 3.301, 13.036], [0.585, 5.75, 10.587], [6.43, 4.784, 9.102], [8.42, 6.033, 10.277], [9.149, 4.119, 8.115], [5.992, 6.986, 12.597], [2.651, 0.53, 7.992], [1.605, 5.506, 12.992], [9.586, 7.378, 7.101], [9.504, 0.503, 5.676], [8.792, 3.213, 5.676], [6.974, 1.133, 5.486], [3.236, 1.726, 11.43], [6.045, 9.573, 6.831], [4.796, 1.308, 11.727], [5.433, 1.809, 7.373], [8.686, 4.574, 6.621], [10.175, 1.077, 12.239], [8.719, 0.429, 12.412], [1.478, 4.801, 11.546], [1.196, 0.878, 8.626], [7.876, 1.657, 13.084], [10.424, 8.464, 6.204], [7.749, 9.715, 17.532], [10.007, 7.938, 17.928], [1.046, 2.67, 19.871], [8.34, 6.76, 17.982], [9.806, 1.33, 21.702], [4.462, 6.633, 18.207], [8.057, 7.382, 15.969], [4.42, 2.728, 19.715], [4.424, 1.224, 17.965], [9.722, 4.093, 19.344], [9.746, 9.323, 19.387], [6.37, 9.312, 19.328], [6.306, 5.109, 23.09], [1.052, 5.205, 19.74], [4.557, 9.061, 23.454], [1.052, 0.145, 19.894], [4.557, 7.693, 21.984], [2.477, 0.156, 17.898], [2.801, 3.859, 21.504], [6.306, 6.577, 21.696], [9.809, 3.858, 21.507], [9.805, 5.108, 23.093], [2.804, 1.33, 21.699], [8.2, 1.276, 17.977], [4.553, 3.812, 23.455], [1.058, 9.058, 23.456], [4.575, 7.995, 19.834], [9.805, 6.578, 21.7], [4.52, 0.091, 19.69], [1.058, 3.811, 23.467], [1.055, 1.0, 23.517], [8.056, 1.004, 23.516], [4.531, 0.656, 15.854], [8.052, 6.256, 23.514], [6.313, 3.856, 21.507], [4.557, 1.002, 23.509], [4.555, 5.257, 19.714], [4.556, 2.443, 21.983], [6.313, 9.106, 21.501], [2.833, 4.083, 19.372], [1.055, 7.692, 21.981], [1.054, 6.254, 23.514], [8.056, 7.695, 21.982], [1.12, 6.629, 18.313], [8.087, 0.099, 19.7], [1.074, 8.028, 19.87], [10.008, 2.559, 17.969], [8.132, 2.763, 19.787], [9.806, 10.355, 23.087], [2.915, 9.296, 19.427], [9.952, 5.445, 17.814], [8.829, 4.215, 13.73], [2.807, 6.578, 21.7], [6.308, 10.358, 23.086], [9.808, 9.107, 21.5], [5.591, 4.89, 17.512], [6.23, 3.86, 19.343], [8.173, 7.959, 19.783], [1.055, 2.445, 21.99], [8.058, 2.447, 21.988], [2.805, 10.354, 23.086], [8.061, 3.812, 23.465], [-0.305, 0.213, 17.824], [7.87, 5.168, 19.204], [2.805, 5.107, 23.091], [6.309, 1.329, 21.696], [5.144, 2.818, 16.098], [4.557, 6.255, 23.517], [8.059, 9.061, 23.457], [6.502, 8.763, 16.242], [2.805, 9.106, 21.499], [2.518, 2.526, 17.917], [1.07, 1.343, 18.493], [5.29, 9.777, 17.62], [-0.006, 6.162, 15.016], [5.806, 4.475, 15.639], [2.806, 7.876, 17.998], [8.616, 5.924, 14.649], [7.44, 1.518, 16.013], [7.667, 4.871, 16.011], [5.934, 1.27, 14.958], [6.536, 10.01, 14.702], [2.763, 5.402, 17.825], [2.462, 7.096, 14.937], [4.257, 5.215, 14.84], [6.314, 2.042, 18.281], [6.379, 7.51, 18.081]]}, "run_times": ["melt and quench of 2 cells with the learned potential PET-MAD, 64 runs (159 atoms): 2,509 to 5,052 s each on 4 vCPUs (AMD EPYC, Intel Xeon).", "r²SCAN relaxation, 128 runs (159 atoms): 104 to 680 s each on 16 vCPUs (AMD EPYC, Intel Xeon).", "HSE06 single point, 4 runs (159 atoms): 399 to 726 s each on 16 vCPUs (AMD EPYC)."]}